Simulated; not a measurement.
{"formula": "MgGeN2", "space_group": "Cm", "property": "point defect", "of": {"defect": "Ce on Mg's site", "site": ["Mg", "2a", 0.2491, 0, 0.7536]}, "method": {"name": "HSE06 supercell at one k-point, with the atoms held where r²SCAN left them after a search in PBEsol, and corrected for its size", "program": "VASP 6.6.1, with our DFT code for the band gap and the permittivities, and pydefect 0.10.1 for the correction", "known_error": "Levels of a 4f shell weren't checked against measurement, but in r²SCAN Eu's lay 1.1 and 2.9 eV nearer the valence band, in two crystals, than an empirical model of spectra puts them."}, "notes": ["VASP then ran HSE06 on four of the defect's structures and on the perfect cell, with the atoms held. Those are the states that were stable in r²SCAN or might become so, with any other spin that lay lowest in PBEsol but that neither of the two could hold, and the hybrid hasn't tested any other charge. The valence-band top is the perfect cell's highest level, moved by r²SCAN's step from its k-point to the true top, and the gap of 2.8 eV is HSE06's by our DFT code.", "Where Ce has a partly filled d or f shell, its levels are less sure, since its structures and spins come from semilocal functionals, and a hybrid too can misplace such a shell. Spin–orbit coupling is left out, though it is strong in the f shell of Ce.", "Only the nearest neighbours are listed, so longer bonds may be left out.", "The remaining notes are on the crystal's structure and ground state.", "The gap in r²SCAN is typically 20 to 30% too narrow, by our tests."], "caution": "Some of these results are doubtful; see the notes after them.", "values": {"host_band_gap_eV": 2.76, "stable_charges": [2, 1, 0], "further_charges_may_be_stable": true, "transition_levels": [{"charges": "+2/+1", "above_valence_band_eV": 0.78, "below_conduction_band_eV": 1.98}, {"charges": "+1/0", "above_valence_band_eV": null, "below_conduction_band_eV": null}]}, "structure": {"cell": {"a": 10.547, "b": 3.149, "c": 5.738, "beta": 98.56}, "sites": [["Mg", "2a", 0, 0, 0], ["Mg", "2a", 0.2491, 0, 0.7536], ["Ge", "2a", 0.4955, 0, 0.5144], ["Ge", "2a", 0.7463, 0, 0.2661], ["N", "2a", 0.2004, 0, 0.0944], ["N", "2a", 0.4428, 0, 0.7956], ["N", "2a", 0.6728, 0, 0.5405], ["N", "2a", 0.9296, 0, 0.3325]], "relaxed_in": "r²SCAN", "starting_structure": "a calculated one from the Alexandria database"}, "ground_state": {"method": "r²SCAN", "program": "our DFT code", "energy_above_hull_meV_per_atom": 99, "magnetic_order": "none"}, "notes_on_the_results": {"notes": ["Charges from +2 to −2 were calculated, in a supercell of 80 atoms whose images lie 10.5 Å apart. There, at one mean-value k-point, away from Γ, VASP relaxed 21 defect structures with PBEsol, and then, with r²SCAN, the best at each charge that the defect held. A relaxation stops, often at its first step in the second functional, once it is predicted to gain under 4 meV more in the first or 8 meV in the second, and that gain is counted. One that runs out of steps may have up to 50 meV left. The size correction (after Kumagai and Oba) uses a static permittivity of 7.8 to 10.1 by axis. Of two sites it is on the one that is lowest at a charge of +2, by 0.00 eV in PBEsol. Its other charges were started only there, and on another site its levels may differ.", "As the Fermi level rises through the gap, the defect's charge goes from +2 to +1, then 0. (+2/+1) lies 0.78 eV above the valence-band top and 1.98 eV below the conduction-band bottom. (+1/0) isn't settled: at a charge of 0, a further electron may well be held like the one before it, but this method can't show by how much. It isn't known whether the defect can turn negative.", "Counting from the valence-band top, the study from r²SCAN's energies, in the same gap, has (+2/+1) at 1.18 eV; (+1/0) not settled.", "At a charge of +2, it has 4 N at 2.12 to 2.23 Å, where Mg had 4 N at 2.02 to 2.09 Å. At a charge of +1, with one unpaired electron and 93% of the atoms' spin on one Ce, it has 4 N at 2.23 to 2.31 Å, where Mg had 4 N at 2.02 to 2.09 Å.", "These further numbers aren't settled. Another state at a charge of 0 isn't counted, since some of the charge is in a band. If it is counted, then by HSE06's own states, at +2, +1 and 0, (+1/0) lies 0.42 eV inside the conduction band. The energy of so spread an electron depends on the cell. At its one k-point, the perfect crystal's lowest empty level lies 0.86 eV above the conduction-band bottom, and the electron gains up to 0.14 eV by exchange with itself.", "HSE06 often makes so wide a gap too narrow, by a few tenths of an eV or, in the widest, by over 2 eV, so levels may lie further from one edge or both than is given, and one just inside the true gap may be missed.", "The remaining notes are on the crystal's structure and ground state.", "The crystal lies 99 meV per atom above another structure of this formula, one from the Materials Project in space group Pna2_1."]}, "run_times": {"this_property": ["Our DFT code, r²SCAN single point (8 atoms, 96 k-points): 9 s on 4 vCPUs (Intel Xeon).", "Our DFT code, HSE06 single point with band energies (8 atoms, 96 k-points, bands at 2 k-points): 14 min on 16 vCPUs (Intel Xeon).", "Our DFT code, r²SCAN single point with band energies (8 atoms, 225 k-points, bands at 4 k-points): 12 s on 4 vCPUs (Intel Xeon).", "Our DFT code, r²SCAN DFPT Γ-point phonons, permittivity and Born charges with their ground state (8 atoms, 160 k-points, further k-points of its own for the field's response): 42 s on 16 vCPUs (Intel Xeon).", "pydefect, finite-size charge corrections, 22 runs: 2 to 3 s each on 4 vCPUs, summing to 46 s.", "Its runs, timed or not, include those on the perfect crystal, and the semilocal search for the defect's structures."]}}